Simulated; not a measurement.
{"material": "amorphous Si₀.₉B₀.₁O₁.₉₅ on SiGe", "family": "amorphous insulators on silicon, germanium and other cubic channels", "design": {"channel": "SiGe", "host": "Si", "guest": "B", "share": 0.1, "nitrogen": 0}, "what": "one cell of amorphous Si₀.₉B₀.₁O₁.₉₅", "formula": "B4O78Si36", "method": "Quenched from the melt with the learned potential PET-MAD, which also gave the vibrations, and relaxed with its cell in r²SCAN (our DFT code). The gap with vibrations is from one snapshot, so its difference from the gap at rest is noisy. A gap is at Γ. It passes over one filled level for every 20 anions, and up to as many empty ones that are spread over fewer than ten atoms. The optical permittivity is from r²SCAN in VASP.", "check_against_measurements": {"summary": "This method failed its check, against internal photoemission from one group on 12 channels and photoemission from seven groups on silicon. Between channels, a change in the insulator's conduction edge over the channel's valence edge was 0.68 eV off (root mean square), where 0.5 was allowed and predicting no change gives 0.70. A change of insulator was 0.69 eV off for electrons, against 0.64, and 0.87 for holes, against 0.92. Without silica, both were about twice as far off as predicting no change. Against internal photoemission, the conduction edges of insulators other than silica lay 0.5 eV too low on silicon, on average, and 0.5 eV too high on germanium. Barriers for holes were 0.7 eV too high on average, and Al₂O₃'s and HfO₂'s on silicon 0.9 to 2.3 eV too high. Nine of the alloy channels weren't compared, SiGe among them. The channel's gap, which the barrier for electrons subtracts, is unchecked, as are the density, the permittivity and the bonds.", "properties": {}}, "caveats": ["By our own rule, a cell is partly crystallised if its cations' strongest Bragg peak is over half a perfect crystal's. Glassy ones have 0.15 to 0.4 of it, and some lie between.", "The hybrid's gaps of these glasses can miss those of real films by about 2 eV either way. Silica's is 9.9 eV against a measured 8.9 (Afanas'ev and Stesmans, 2000)."], "quench_ps": 13.8, "partly_crystallised": false, "density_g_cm3": 2.162, "optical_permittivity_zz": 2.096, "gap_ev": {"r2scan": 6.351, "hse06": 7.469, "dielectric_dependent_pbe0": 10.619, "dielectric_dependent_pbe0_with_vibrations": 10.088}, "cations": {"B": {"anions_around": 3.0, "median_bond_angstrom": 1.369}, "Si": {"anions_around": 4.0, "median_bond_angstrom": 1.619}}, "largest_force_left_ev_angstrom": 0.024, "structure_from_learned_potential": {"lattice_angstrom": [[12.123, 0.0, 0.0], [0.0, 12.123, 0.0], [0.0, 0.0, 12.123]], "sites_fractional": [["O", 0.3921, 0.0813, 0.3245], ["Si", 0.1995, 0.6546, 0.7225], ["O", 0.5363, 0.0568, 0.4757], ["O", 0.7351, 0.455, 0.0764], ["Si", 0.1755, 0.36, 0.59], ["O", 0.0491, 0.354, 0.552], ["Si", 0.5832, 0.1579, 0.1505], ["O", 0.0151, 0.4609, 0.3716], ["O", 0.1994, 0.0593, 0.4119], ["B", 0.7876, 0.7047, 0.9579], ["O", 0.2653, 0.3621, 0.2759], ["O", 0.1545, 0.9664, 0.9238], ["O", 0.4422, 0.4478, 0.5488], ["O", 0.9732, 0.4355, 0.8123], ["O", 0.5014, 0.6974, 0.3341], ["O", 0.9734, 0.9623, 0.0512], ["O", 0.9218, 0.7016, 0.5578], ["O", 0.1437, 0.5359, 0.217], ["Si", 0.8716, 0.113, 0.7867], ["Si", 0.685, 0.0373, 0.9496], ["O", 0.3271, 0.0501, 0.0245], ["O", 0.6518, 0.1284, 0.0408], ["O", 0.6441, 0.4096, 0.5811], ["O", 0.4802, 0.7176, 0.8595], ["O", 0.3564, 0.9937, 0.8193], ["Si", 0.268, 0.4903, 0.2405], ["Si", 0.3792, 0.6734, 0.3838], ["O", 0.0859, 0.1602, 0.9931], ["Si", 0.2149, 0.1162, 0.5328], ["B", 0.8468, 0.1839, 0.4266], ["O", 0.4896, 0.2434, 0.572], ["Si", 0.3493, 0.7378, 0.8862], ["O", 0.2835, 0.2599, 0.0061], ["B", 0.5487, 0.7971, 0.3094], ["Si", 0.5361, 0.3577, 0.5229], ["O", 0.7594, 0.6225, 0.2106], ["O", 0.0779, 0.7794, 0.425], ["Si", 0.01, 0.3418, 0.4264], ["O", 0.9948, 0.9044, 0.5701], ["Si", 0.1045, 0.4426, 0.8176], ["O", 0.6434, 0.8038, 0.2505], ["O", 0.9024, 0.0888, 0.4599], ["O", 0.5717, 0.9921, 0.8916], ["Si", 0.7295, 0.4945, 0.9492], ["O", 0.8842, 0.2445, 0.7725], ["Si", 0.7471, 0.4924, 0.5808], ["O", 0.515, 0.0735, 0.6965], ["Si", 0.8633, 0.8828, 0.0631], ["O", 0.4599, 0.1913, 0.1126], ["Si", 0.509, 0.0235, 0.3483], ["Si", 0.5655, 0.6637, 0.9492], ["O", 0.9678, 0.0537, 0.8559], ["O", 0.3018, 0.5744, 0.6863], ["O", 0.6069, 0.5398, 0.9174], ["O", 0.7655, 0.3945, 0.8707], ["Si", 0.4754, 0.0574, 0.8224], ["Si", 0.2877, 0.9638, 0.9316], ["O", 0.1292, 0.5741, 0.8037], ["O", 0.0852, 0.2618, 0.3492], ["O", 0.4981, 0.657, 0.0659], ["O", 0.3297, 0.5599, 0.3346], ["O", 0.7562, 0.0882, 0.8486], ["Si", 0.6826, 0.3021, 0.3214], ["O", 0.2639, 0.7532, 0.7861], ["O", 0.2578, 0.9402, 0.2283], ["O", 0.5864, 0.063, 0.2465], ["O", 0.786, 0.7371, 0.393], ["O", 0.4502, 0.1711, 0.8918], ["O", 0.8831, 0.0616, 0.665], ["O", 0.7556, 0.41, 0.2883], ["Si", 0.3668, 0.6331, 0.0826], ["Si", 0.9709, 0.0367, 0.5676], ["Si", 0.8616, 0.3749, 0.7798], ["O", 0.7568, 0.9506, 0.0203], ["O", 0.818, 0.523, 0.4676], ["O", 0.1315, 0.3807, 0.9325], ["O", 0.8279, 0.4338, 0.6666], ["O", 0.498, 0.8908, 0.3448], ["O", 0.3365, 0.0742, 0.5757], ["Si", 0.2486, 0.8088, 0.2433], ["Si", 0.4666, 0.1117, 0.5777], ["O", 0.8141, 0.5983, 0.9332], ["Si", 0.3416, 0.5318, 0.5667], ["Si", 0.0182, 0.5348, 0.2625], ["O", 0.8444, 0.8306, 0.188], ["O", 0.172, 0.3748, 0.7224], ["O", 0.2188, 0.1521, 0.2204], ["O", 0.3415, 0.5121, 0.1316], ["O", 0.3331, 0.8441, 0.9649], ["O", 0.0942, 0.0906, 0.589], ["O", 0.6373, 0.2654, 0.2031], ["O", 0.8714, 0.7761, 0.9814], ["O", 0.1192, 0.7782, 0.2353], ["O", 0.9259, 0.4914, 0.1774], ["O", 0.1226, 0.7193, 0.6316], ["Si", 0.8131, 0.6565, 0.4965], ["Si", 0.0458, 0.0356, 0.961], ["B", 0.0589, 0.7406, 0.3222], ["Si", 0.3813, 0.1713, 0.0081], ["O", 0.892, 0.286, 0.4387], ["O", 0.2974, 0.776, 0.363], ["O", 0.721, 0.6273, 0.5961], ["O", 0.3109, 0.6341, 0.9616], ["O", 0.7443, 0.192, 0.377], ["O", 0.234, 0.2482, 0.5472], ["O", 0.6778, 0.7374, 0.9625], ["Si", 0.031, 0.7769, 0.5501], ["Si", 0.1512, 0.2766, 0.0123], ["O", 0.3167, 0.7315, 0.1588], ["O", 0.5766, 0.3373, 0.3967], ["Si", 0.7637, 0.7469, 0.2594], ["Si", 0.792, 0.4938, 0.1904], ["Si", 0.2663, 0.0542, 0.2964], ["Si", 0.1699, 0.2725, 0.2471], ["O", 0.1117, 0.3142, 0.1348], ["O", 0.2331, 0.4629, 0.5264], ["O", 0.3786, 0.6483, 0.5131], ["O", 0.9842, 0.6582, 0.3024]]}, "structure_after_r2scan": {"lattice_angstrom": [[11.849, 0.135, 0.238], [0.135, 12.102, 0.376], [0.238, 0.376, 12.351]], "sites_fractional": [["O", 0.4025, 0.0774, 0.3364], ["Si", 0.1915, 0.6404, 0.7223], ["O", 0.5504, 0.0526, 0.4819], ["O", 0.7351, 0.4657, 0.08], ["Si", 0.1795, 0.3529, 0.5895], ["O", 0.0519, 0.3598, 0.55], ["Si", 0.5891, 0.1515, 0.1532], ["O", 0.0192, 0.4578, 0.3601], ["O", 0.2047, 0.056, 0.4209], ["B", 0.7909, 0.7075, 0.9373], ["O", 0.2671, 0.3697, 0.2798], ["O", 0.1463, 0.9877, 0.9131], ["O", 0.4579, 0.4501, 0.5524], ["O", 0.9699, 0.3962, 0.7892], ["O", 0.5007, 0.6963, 0.3294], ["O", 0.9571, 0.9668, 0.0318], ["O", 0.9028, 0.7118, 0.5641], ["O", 0.1516, 0.5457, 0.2066], ["Si", 0.8624, 0.1199, 0.7845], ["Si", 0.6777, 0.0286, 0.9569], ["O", 0.3247, 0.0456, 0.0195], ["O", 0.6591, 0.1235, 0.0431], ["O", 0.6629, 0.3898, 0.5566], ["O", 0.4688, 0.7174, 0.8477], ["O", 0.3534, 0.0119, 0.8149], ["Si", 0.2749, 0.4997, 0.245], ["Si", 0.3763, 0.6745, 0.3855], ["O", 0.0815, 0.158, 0.0229], ["Si", 0.2215, 0.1106, 0.5365], ["B", 0.8489, 0.1862, 0.4352], ["O", 0.4905, 0.24, 0.5663], ["Si", 0.3347, 0.7348, 0.8839], ["O", 0.2835, 0.2587, 0.0128], ["B", 0.5527, 0.7964, 0.3139], ["Si", 0.5429, 0.353, 0.5139], ["O", 0.753, 0.6203, 0.217], ["O", 0.0692, 0.7678, 0.4257], ["Si", 0.0101, 0.3432, 0.4299], ["O", 0.0011, 0.9011, 0.5696], ["Si", 0.0983, 0.4188, 0.8101], ["O", 0.6449, 0.808, 0.2461], ["O", 0.9038, 0.09, 0.474], ["O", 0.5621, 0.9927, 0.9022], ["Si", 0.7318, 0.4977, 0.9516], ["O", 0.8295, 0.2456, 0.7444], ["Si", 0.7413, 0.4925, 0.5753], ["O", 0.5259, 0.0773, 0.7], ["Si", 0.8581, 0.8749, 0.0521], ["O", 0.4614, 0.1755, 0.1134], ["Si", 0.5219, 0.0177, 0.3603], ["Si", 0.5652, 0.6725, 0.9319], ["O", 0.9703, 0.1134, 0.8599], ["O", 0.3036, 0.5665, 0.689], ["O", 0.6074, 0.5447, 0.9169], ["O", 0.7691, 0.3889, 0.8902], ["Si", 0.4767, 0.0661, 0.824], ["Si", 0.2808, 0.9734, 0.9243], ["O", 0.1159, 0.5518, 0.7957], ["O", 0.0869, 0.2594, 0.3575], ["O", 0.5058, 0.6785, 0.0529], ["O", 0.3182, 0.5666, 0.3432], ["O", 0.7574, 0.0693, 0.8548], ["Si", 0.6834, 0.2978, 0.3147], ["O", 0.2442, 0.7354, 0.7905], ["O", 0.2646, 0.9521, 0.2339], ["O", 0.5985, 0.0563, 0.2529], ["O", 0.7903, 0.7373, 0.3841], ["O", 0.4528, 0.1775, 0.8922], ["O", 0.8922, 0.0494, 0.6808], ["O", 0.7614, 0.4045, 0.2839], ["Si", 0.376, 0.6495, 0.088], ["Si", 0.9755, 0.0325, 0.5763], ["Si", 0.8404, 0.3714, 0.7778], ["O", 0.7361, 0.9303, 0.0288], ["O", 0.8389, 0.525, 0.4795], ["O", 0.1184, 0.3676, 0.9312], ["O", 0.7933, 0.4624, 0.6906], ["O", 0.5111, 0.8846, 0.3674], ["O", 0.3447, 0.067, 0.5798], ["Si", 0.252, 0.8202, 0.2458], ["Si", 0.4758, 0.1074, 0.5803], ["O", 0.8199, 0.5987, 0.9242], ["Si", 0.3483, 0.5284, 0.5717], ["Si", 0.0225, 0.5401, 0.254], ["O", 0.8529, 0.8185, 0.176], ["O", 0.1773, 0.355, 0.7207], ["O", 0.2329, 0.1622, 0.2312], ["O", 0.3672, 0.5279, 0.1486], ["O", 0.3152, 0.8462, 0.9476], ["O", 0.099, 0.0849, 0.5973], ["O", 0.6398, 0.2596, 0.2011], ["O", 0.8726, 0.7764, 0.9679], ["O", 0.12, 0.7922, 0.2393], ["O", 0.9312, 0.5024, 0.171], ["O", 0.1155, 0.7059, 0.6292], ["Si", 0.8094, 0.6587, 0.4923], ["Si", 0.037, 0.0549, 0.9596], ["B", 0.0572, 0.7415, 0.3221], ["Si", 0.3831, 0.1667, 0.0103], ["O", 0.8898, 0.2878, 0.4527], ["O", 0.2963, 0.7819, 0.3643], ["O", 0.6945, 0.6236, 0.5679], ["O", 0.3072, 0.6393, 0.9782], ["O", 0.7519, 0.192, 0.3765], ["O", 0.2374, 0.2431, 0.5419], ["O", 0.6804, 0.7443, 0.924], ["Si", 0.0241, 0.7713, 0.5505], ["Si", 0.1476, 0.2743, 0.0247], ["O", 0.3248, 0.7484, 0.1604], ["O", 0.5715, 0.3352, 0.3863], ["Si", 0.7655, 0.7445, 0.2545], ["Si", 0.7943, 0.4972, 0.1884], ["Si", 0.2753, 0.0577, 0.3059], ["Si", 0.174, 0.2792, 0.2543], ["O", 0.1137, 0.3203, 0.1429], ["O", 0.243, 0.4594, 0.5326], ["O", 0.3792, 0.6472, 0.5131], ["O", 0.9863, 0.66, 0.2969]]}, "run_times": ["r²SCAN and HSE06 on the channel's crystal in our DFT code (8 atoms): 40 s on 16 vCPUs (AMD EPYC).", "melt, quench and vibrations of the glass with PET-MAD, 6 runs (118 atoms): 2,269 to 2,342 s each on 4 vCPUs (AMD EPYC).", "r²SCAN relaxation of the glass in our DFT code, 6 runs (118 atoms): 123 to 298 s each on 16 vCPUs (AMD EPYC).", "levels of the glass in our DFT code, once with HSE06 and twice with dielectric-dependent PBE0, 6 runs (118 atoms): 240 to 403 s each on 16 vCPUs (AMD EPYC, Intel Xeon).", "melt and quench of the insulator on the channel with PET-MAD, 10 runs (234 atoms): 546 to 1,451 s each on 16 vCPUs (AMD EPYC, Intel Xeon).", "r²SCAN relaxation of the stack in our DFT code, 10 runs (234 atoms): 187 to 462 s each on 16 vCPUs (AMD EPYC, Intel Xeon)."]}